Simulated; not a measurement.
{"formula": "K2ReH9", "space_group": "P-62m", "property": "an insulator's quasiparticle gap, as photoemission measures it", "method": {"name": "G₀W₀, starting from the crystal as relaxed in r²SCAN", "program": "dft", "settings": {"start": "PBE"}, "as_run": ["G₀W₀ from PBE, by the DFT code, on the structure that r²SCAN relaxed in the DFT code, with the screening's full dependence on frequency and without spin–orbit coupling or phonons."], "by_quantity": ["band gap, least direct gap: G₀W₀ from PBE"], "in_general": "One step of many-body perturbation theory corrects a starting functional's band edges for screened exchange and correlation. Excitons, phonons and spin–orbit coupling, which usually lower absorption edges, are left out. Started from r²SCAN it averaged 0.1 eV above 24 simple solids' measured gaps, and started from HSE06 0.3, scattering by 0.2. From r²SCAN, shallow filled d levels left gaps too narrow, by 1.4 eV in CuCl and 0.5 in ZnO, probably partly because our basis is incomplete. The DFT code calculates the quasiparticle levels. Our own scripts extrapolate them in plane waves and k-points, interpolate the corrections onto the crystal's denser bands, and for heavy atoms may estimate spin–orbit coupling from its effect in r²SCAN.", "caveats": ["One step of GW depends on its start. From PBE it usually leaves gaps too narrow, most with shallow filled d levels, or where it more than doubles PBE's gap."]}, "notes": ["G₀W₀ from PBE, by the DFT code, on the structure that r²SCAN relaxed in the DFT code, with the screening's full dependence on frequency and without spin–orbit coupling or phonons."], "values": {"band_gap_by_G₀W₀_from_PBE_in_eV": 7.67, "least_direct_gap_by_G₀W₀_from_PBE_in_eV": 7.8, "excess_of_the_least_direct_gap_over_the_band_gap_by_G₀W₀_from_PBE_in_eV": 0.13}, "structure": {"cell": {"a": 9.508, "c": 5.516}, "sites": [["K", "3f", 0.408, 0, 0], ["K", "3g", 0.7372, 0, 0.5], ["Re", "1a", 0, 0, 0], ["Re", "2d", "1/3", "2/3", 0.5], ["H", "3f", 0.8241, 0, 0], ["H", "6i", 0.1271, 0, 0.2155], ["H", "6k", 0.1435, 0.51, 0.5], ["H", "12l", 0.2228, 0.6909, 0.2786]], "relaxed_in": "r²SCAN", "starting_structure": "a measured one from the Crystallography Open Database"}, "notes_on_the_results": {"notes": ["Band gap by G₀W₀: 7.67 eV, indirect, from A to Γ. The least direct gap is 7.80 eV, at H. In r²SCAN the valence-band top is at L, where G₀W₀'s band is too near its own top to tell which is higher. In r²SCAN the conduction-band bottom lies elsewhere, at K. G₀W₀ puts the band there 0.08 eV above its own bottom.", "In PBE, G₀W₀'s two edge states lie 5.35 eV apart. With bare exact exchange in place of PBE's exchange and correlation they would lie 12.9 eV apart, so screening takes back 5.2 eV. The quasiparticles' weights Z are 0.78 at the top and 0.84 at the bottom.", "Convergence: 16 k-points, with the screening and the empty bands cut off at 100 eV, give an unconverged 7.44 eV. Extrapolating the mesh, from 9 and 16 points, changes that by −0.01 eV. Extrapolating the basis, by runs with harder PAW files and cutoffs of up to 260 eV on a coarser mesh, and by a remainder that is fitted to higher cutoffs in small cells, changes it by +0.24 eV. The numerical error is about ±0.06 eV, mostly from the basis.", "Spin–orbit coupling narrows r²SCAN's gap by 0.11 eV."], "on_the_method": {"caveats": ["The numerical error is about ±0.06 eV, mostly from the basis."], "uncertainty_of_the_calculation": {"band gap": "0.06 eV"}}}, "run_times": {"this_calculation": ["G₀W₀@PBE quasiparticle energies with their ground state, 3 runs (36 atoms): from 2.6 min (2 k-points, 1,044 bands, 100 eV screening cutoff) to 14 min (9 k-points, 1,044 bands, 100 eV screening cutoff) on 4 vCPUs (AMD EPYC), summing to 25 min.", "G₀W₀@PBE quasiparticle energies with their ground state, 2 runs (36 atoms): 5.7 min (2 k-points, 2,162 bands, 165 eV screening cutoff) and 8.8 min (16 k-points, 1,044 bands, 100 eV screening cutoff) on 16 vCPUs.", "G₀W₀@PBE quasiparticle energies with their ground state (36 atoms, 2 k-points, 4,195 bands, 260 eV screening cutoff): 12 min on 60 vCPUs (AMD EPYC).", "r²SCAN single point with band energies, 2 runs (36 atoms, 36 k-points): 13 s (bands at 4 k-points) and 15 s (bands at 3 k-points) on 4 vCPUs (AMD EPYC).", "r²SCAN+SOC single point with band energies (36 atoms, 36 k-points, with a search for the band edges over many further k-points): 53 s on 16 vCPUs (Intel Xeon).", "Together these used 18 vCPU-hours."]}}